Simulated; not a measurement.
{"formula": "LuTeAt", "space_group": "Pmmn", "property": "relaxed structure and formation energy", "method": {"name": "r²SCAN+rVV10", "program": "our DFT code", "known_error": "On layered crystals in our tests, it missed measured formation enthalpies by 0.08 eV per atom and volumes by 1.9% on average."}, "notes": ["The values with spin–orbit coupling rest on a further run, with no atom moved. All the others leave it out. In our tests on six compounds, our DFT code and VASP differed by 0.01 eV per atom on average in the coupling's effect on the formation energy.", "The hull is built from a list of measured and predicted phases of these elements, in the same method. Most of those were relaxed by a learned potential and then loosely by DFT, which in a few left the potential's cell as it was.", "Our list of phases has no other structure of this formula, so none was compared.", "Nearly all the compounds of At from which the hull is built are copies of like elements' compounds, so a missing competing phase is likelier than usual.", "Spin–orbit coupling, left out unless a result names it, is strong in At. In our r²SCAN tests it raised four astatides' formation energies by 0.2 eV per At atom, lowered KAtF₄'s by as much, and narrowed the astatides' gaps by up to 0.9 eV.", "Astatine has no stable isotope, so this crystal is radioactive.", "The gap in r²SCAN+rVV10 is typically 20 to 30% too narrow, by our tests.", "With spin–orbit coupling a gap in r²SCAN+rVV10 is usually too narrow, so it needn't be nearer the real one than the gap without."], "structure": {"origin_choice": 2, "cell": {"a": 4.268, "b": 5.993, "c": 8.808}, "sites": [["Lu", "2a", 0.25, 0.25, 0.1267], ["Te", "2b", 0.25, 0.75, 0.1146], ["At", "2b", 0.25, 0.75, 0.6229]], "relaxed_in": "r²SCAN+rVV10", "before_relaxation": {"source": "a guess, made by putting other elements into a structure that a learned potential had relaxed, and scaling its cell", "space_group": "Pmmn", "origin_choice": 2, "cell": {"a": 4.313, "b": 6.225, "c": 9.257}, "sites": [["Lu", "2a", 0.25, 0.25, 0.1331], ["Te", "2b", 0.25, 0.75, 0.1141], ["At", "2b", 0.25, 0.75, 0.6614]]}}, "values": {"formation_energy_eV_per_atom": -1.412, "energy_above_hull_meV_per_atom": 2, "band_gap_eV": 1.58, "gap_is_direct": true, "least_direct_gap_eV": 1.58, "density_g_per_cm3": 7.56, "volume_Å3_per_atom": 37.55, "magnetic_order": "none", "formation_energy_with_spin_orbit_eV_per_atom": -1.34, "band_gap_with_spin_orbit_eV": 1.04, "least_direct_gap_with_spin_orbit_eV": 1.05, "dimensions_of_bonding": 2, "is_polar": false, "nearest_neighbours_Å": {"Lu–Te": 3.0, "Lu–At": 3.07}, "neighbours": {"Lu": "4 Te (2 at 3.00 and 2 at 3.01 Å) and 2 At at 3.07 Å [LuTe₄At₂ octahedron]", "Te": "4 Lu (2 at 3.00 and 2 at 3.01 Å)", "At": "2 Lu at 3.07 Å (88° apart)"}, "lowest_mixture_of_other_formulas": [{"formula": "Lu2Te3", "space_group": "Fddd", "share_of_atoms": 0.556, "formation_energy_eV_per_atom": -1.55, "structure_is_from": "the Materials Project"}, {"formula": "LuAt3", "space_group": "R-3", "share_of_atoms": 0.444, "formation_energy_eV_per_atom": -1.244, "structure_is_by_analogy": true}], "energy_above_that_mixture_meV_per_atom": 2}, "notes_on_the_results": {"notes": ["DFT reaches this structure both by itself and after a learned potential has taken the relaxation's first steps. No distortion of lower symmetry was looked for, except any that an order of spins or orbitals brings, so the crystal may be unstable against one.", "Through its 4 Te, Lu shares edges with 4 Lu, and corners with 4 Lu (Lu–Te–Lu 90 to 176°). That count leaves out At.", "The strongest bonds, judged by their lengths, form layers, and the shortest contact between those is At–At at 4.27 Å.", "The formation energy is relative to hcp Lu (ferromagnetic in r²SCAN+rVV10, unlike the real metal; the moments lower that metal by about 25 meV per Lu atom), trigonal Te and solid At₂ (a calculated form, as the solid has never been made).", "No moments survive from a start with parallel spins.", "The band gap is direct, at Γ. The conduction bands are as low at the zone-boundary point k = (0.5, 0, 0), to within 0.01 eV. Here k is in the reciprocal axes of the conventional cell."]}, "run_times": {"relaxation_and_ground_state": ["The learned potential PET-MAD, first guess at the structure, which DFT may not use (6 atoms): 15 s on 4 vCPUs (Intel Xeon).", "Our DFT code, r²SCAN+rVV10 single point, 3 runs (6 atoms, 36 k-points): from 28 s to 51 s (spin-polarised) on 4 vCPUs (Intel Xeon), summing to 2.1 min.", "Our DFT code, r²SCAN+rVV10 relaxation, 4 runs (6 atoms): from 66 s (54 k-points, 4 steps) to 4.7 min (36 k-points, 22 steps) on 4 vCPUs (Intel Xeon), summing to 9.8 min.", "Our DFT code, r²SCAN+rVV10 relaxation (6 atoms, 180 k-points, 7 steps): 66 s on 16 vCPUs (Intel Xeon).", "Our DFT code, r²SCAN+rVV10 single point with band energies, 2 runs (6 atoms, 54 k-points): 29 s (bands at 21 k-points) and 52 s (bands at 70 k-points) on 4 vCPUs (Intel Xeon).", "Our DFT code, r²SCAN+rVV10+SOC single point with band energies, 2 runs (6 atoms, 36 k-points): 46 s (bands at 12 k-points) and 4.8 min (with a search for the band edges over many further k-points) on 16 vCPUs (Intel Xeon).", "Together these used 2.7 vCPU-hours."]}}